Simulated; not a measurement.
{"formula": "Ti2FeIr2CuIn2", "space_group": "P-4m2", "property": "Bader charges", "method": {"name": "r²SCAN, with Bader's analysis of the density", "program": "our DFT code", "known_error": "In our tests on over 100 crystals, our DFT code's and VASP's mean charges of an element differed by 0.01 e in the median, and by about 0.3 e at most, in perchlorates, where our DFT code's match a calculation with all the electrons."}, "notes": ["Sites are numbered by element in the order of the structure's list, and are given only where an element's atoms differ by 0.05 e or more.", "A Bader charge is not an oxidation state: in a salt it's usually smaller, and in an alloy it also counts how the atoms share the space.", "Our own script averages the atoms' charges, and gives any maximum of the density on a bond between two like atoms of a non-metal or metalloid to those atoms.", "Electrons between the atoms, as in an electride, count as an atom's unless the density has a maximum there.", "The values leave out spin–orbit coupling.", "The remaining notes are on the crystal's structure and ground state.", "r²SCAN puts the magnetic metals Cr, Fe and Co too low in energy beside many of their compounds, so one that has been made can seem unstable, most of all where that element is among its competing phases.", "r²SCAN can give a metal moments that are too large, or that the real one lacks, and can choose the wrong order."], "structure": {"cell": {"a": 4.418, "c": 6.306}, "sites": [["Ti", "2g", 0, 0.5, 0.2423], ["Fe", "1a", 0, 0, 0], ["Ir", "1b", 0.5, 0.5, 0], ["Ir", "1d", 0, 0, 0.5], ["Cu", "1c", 0.5, 0.5, 0.5], ["In", "2g", 0, 0.5, 0.7475]], "relaxed_in": "r²SCAN", "starting_structure": "a calculated one from the Open Quantum Materials Database"}, "values": {"mean_charges_e": {"Ti": 1.45, "Fe": -0.06, "Ir": -1.71, "Cu": -0.23, "In": 0.41}, "charges_of_unlike_sites_e": {"Ir1": -1.75, "Ir2": -1.67}, "mean_basin_volumes_Å3": {"Ti": 9.9, "Fe": 13.6, "Ir": 22.6, "Cu": 13.6, "In": 15.4}}, "ground_state": {"method": "r²SCAN", "program": "our DFT code", "energy_above_hull_meV_per_atom": 94, "magnetic_order": "antiferromagnetic"}, "run_times": {"this_property": ["Our DFT code, r²SCAN single point with Bader charges (16 atoms, 360 k-points, spin-polarised): 63 s on 16 vCPUs (AMD EPYC)."]}}